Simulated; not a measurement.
{"formula": "Y4Al2O9", "space_group": "P2_1/c", "property": "point defect", "of": {"defect": "Y vacancy", "site": ["Y", "4e", 0.3394, 0.1272, 0.9382]}, "method": {"name": "r²SCAN supercell at one k-point, searched from several starting structures in PBEsol, corrected for its size, and set against HSE06's band edges", "program": "VASP 6.6.1, with our DFT code for the band edges and the permittivity, and pydefect 0.10.1 for the correction", "known_error": "This sort of defect wasn't checked systematically, but donors' levels deeper than 0.1 eV were 0.4 eV from measured ones on average, and anion vacancies' 0.6 eV, and localised holes were up to 0.8 eV too deep; formation energies were 0.5 eV off for Schottky and Frenkel pairs, nearly all in halides, and a like calculation of neutral oxygen vacancies was 0.8 eV off."}, "notes": ["The remaining notes are on the crystal's structure and ground state.", "The gap in r²SCAN is typically 20 to 30% too narrow, by our tests."], "caution": "Some of these results are doubtful; see the notes after them.", "values": {"host_band_gap_eV": 6.04, "stable_charges": [2, 1, -2, -3], "further_charges_may_be_stable": true, "transition_levels": [{"charges": "+2/+1", "above_valence_band_eV": 1.11, "below_conduction_band_eV": 4.93}, {"charges": "+1/-2", "above_valence_band_eV": null, "below_conduction_band_eV": null}, {"charges": "-2/-3", "above_valence_band_eV": 2.16, "below_conduction_band_eV": 3.87, "kind": "hole localised at the defect"}], "formation_energy_with_fermi_level_at_valence_band_top_eV": {"+2": 3.31, "+1": 4.41, "0": 5.95, "-1": 7.91, "-2": 9.0, "-3": 11.16}, "formation_energy_with_fermi_level_in_mid_gap_eV": 2.11, "growth_for_these_energies": {"favours_the_defect": "most", "chemical_potentials_from_elements_at_0_K_eV": {"Y": -8.03}, "in_equilibrium_with": ["the phases into which the crystal would decompose, in its place", "O₂ gas at 1000 K and 1 bar", "solid Y₂O₃ from the Materials Project"]}, "opposite_growth": {"chemical_potentials_from_elements_at_0_K_eV": {"Y": -1.36}, "in_equilibrium_with": ["the phases into which the crystal would decompose, in its place", "solid Y₂O₃ from the Materials Project", "solid YAlO₃ from the Materials Project", "solid YAl₂ from the Materials Project"], "adds_to_formation_energy_eV": 6.67}, "unpaired_electrons": {"+2": 1, "+1": 0, "-2": 1, "-3": 0}, "capture_of_a_carrier": {"charge_before": -2, "captures": "electron", "zero_phonon_line_eV": 3.87, "relaxation_energy_eV": 1.35, "mean_phonon_energy_meV": 47, "huang_rhys_factor": 28.5, "classical_barrier_to_nonradiative_capture_eV": 1.18, "emission_peak_if_radiative_eV": 2.53, "emission_width_at_300_K_eV": 0.7}}, "structure": {"cell": {"a": 7.373, "b": 10.47, "c": 11.136, "beta": 108.53}, "sites": [["Y", "4e", 0.0232, 0.0956, 0.3064], ["Y", "4e", 0.1624, 0.621, 0.5845], ["Y", "4e", 0.3394, 0.1272, 0.9382], ["Y", "4e", 0.476, 0.6098, 0.2146], ["Al", "4e", 0.217, 0.1798, 0.6277], ["Al", "4e", 0.3459, 0.6777, 0.886], ["O", "4e", 0.0738, 0.2349, 0.4807], ["O", "4e", 0.0777, 0.506, 0.3932], ["O", "4e", 0.2115, 0.0171, 0.653], ["O", "4e", 0.2107, 0.7366, 0.2526], ["O", "4e", 0.2309, 0.2387, 0.2687], ["O", "4e", 0.304, 0.5185, 0.8389], ["O", "4e", 0.3628, 0.731, 0.0378], ["O", "4e", 0.4334, 0.2391, 0.6163], ["O", "4e", 0.436, 0.5074, 0.608]], "relaxed_in": "r²SCAN", "starting_structure": "a measured one from the Crystallography Open Database"}, "ground_state": {"method": "r²SCAN", "program": "our DFT code", "energy_above_hull_meV_per_atom": 20, "magnetic_order": "none"}, "notes_on_the_results": {"notes": ["Charges from +3 to −3 were calculated, in a supercell of 120 atoms whose images lie 11.2 Å apart. There, at one mean-value k-point, away from Γ, VASP relaxed 54 defect structures with PBEsol, and then, with r²SCAN, the best at each charge that the defect held. A relaxation stops, often at its first step in the second functional, once it is predicted to gain under 4 meV more in the first or 8 meV in the second, and that gain is counted. One that runs out of steps may have up to 50 meV left. The size correction (after Kumagai and Oba) uses a static permittivity of 11.9 to 15.7 by axis. Of three sites it is on the one that is lowest at a charge of −3, by 0.64 and 1.43 eV in PBEsol. Its other charges were started only there, and on another site its levels may differ. Of the four sites that Y has, only three were calculated.", "Aligned by the mean electrostatic potential, HSE06's valence-band top lies 0.78 eV below r²SCAN's, and its conduction-band bottom 0.23 eV above r²SCAN's, whose gap is 5.03 eV with the supercell's settings. Unless it is said below, a deep level stays put while those edges move, so its depth changes by that edge's shift.", "The level (+1/−2) isn't settled, since if the localised hole comes out too deep, it comes out too near the valence band. The crossing (+1/−3) doesn't depend on that, and lies 1.69 eV above the valence-band top. At the level (−2/−3) the hole is localised on a single O (one with 3 Y neighbours). Its energy is taken from the orbital that it empties, in the distorted cell with that orbital filled, since r²SCAN would spread it out, and moves with the valence-band top from r²SCAN to HSE06.", "At a charge of −3, its 7 nearest O (at first 2.26 to 2.59 Å away) move by 0.1 to 0.4 Å outwards. At a charge of +1, one O atom nearby moves 2.1 Å, into the empty site, and then has 2 O at 1.49 Å. At a charge of +2, with one unpaired electron and 78% of the atoms' spin on three O, one O atom nearby moves 2.2 Å, into the empty site, and then has 2 O at 1.38 Å. At a charge of −2 the defect has the localised hole. 79% of its orbital is on one O. The O's 3 bonds to Y, of 2.15 to 2.21 Å, lengthen by between 0.14 and 0.17 Å. The O moves 0.20 Å relative to those neighbours.", "At a charge of −1 it or the atoms near it can rearrange, but the best such structure that was found misses being stable by 0.44 eV where it comes nearest: one O atom nearby moves 1.4 Å, and then has 1 O at 1.50 Å, while one other O atom moves 1.0 Å.", "These energies put the crystal 20 meV per atom above its competing phases of other formulas, which is within the functional's error, so it is taken as level with them, which narrows the chemical potentials' range or fixes them.", "At a charge of −2 the defect can capture an electron from the conduction-band bottom, which frees 3.87 eV. The atoms then move, by 3.0 amu^½ Å in mass-weighted distance, and give 1.35 eV to phonons, so the emission peaks at 2.53 eV. Of that relaxation, 0.38 eV is the correction for the cell's size, mostly for the ions' polarisation beyond it. The motion and its forces are only those within the cell. By the forces that set off that motion, the phonons' mean energy is 47 meV, and so the Huang–Rhys factor is 28. That makes the band 0.59 eV wide at half its height in the cold, and 0.70 eV at 300 K. The two states' parabolas cross 1.2 eV up, which is the classical barrier to capture without light. Any error in HSE06's gap passes into these energies. Stiff modes rule the phonons' mean energy, so the Huang–Rhys factor is a lower bound. The electron is taken from its band's edge, though by this method it first traps itself in this crystal, by perhaps 0.40 eV, which would lower the zero-phonon line by as much. In our tests in GaN, this method's emission peaks were 0.15 to 0.9 eV too low.", "At a charge of +1 at least one starting structure didn't settle, or rearranged the whole cell, and is left out. At a charge of −1 or above, the vacancy's holes can bond the anions around it in many ways. So further starting structures brought those anions together, or moved one towards the empty site. The most promising new structures, if any, were also relaxed in r²SCAN, and count where it finds them clearly lower. A still lower one isn't ruled out.", "These further numbers aren't settled. A state at a charge of +3 isn't counted, since this method can't put a further, loosely held hole on the same footing as the trapped first one. If it is counted, then by r²SCAN's own states, at +3, +2, +1, 0, −1, −2 and −3, without the trapped one, (+3/+2) lies 0.22 eV above the valence-band top.", "With the Fermi level at the valence-band top, Al on Y's site and a distant vacancy of Al together cost 2.1 eV less, so there this vacancy may turn into such a pair. By this method a hole also traps itself in the perfect crystal, by 0.98 eV, so no more than the rest of its depth binds it to the defect.", "These numbers aren't settled, and are only for information. Counted from the valence-band top, the runs put the level (+1/−2) at 1.53 eV.", "O₂ is taken as no richer than at 1000 K and 1 bar, and all else is at 0 K. With the Fermi level less than 2.32 eV below the conduction-band bottom its energy is below zero, so it would form until it had pushed the Fermi level back.", "By this method, the last hole at a charge of +2 is bound hardly more deeply, if at all, than one that traps itself in the perfect crystal, which gains 0.98 eV with its self-interaction avoided. So it may belong or pass to the host, and that charge may not be stable. Only the nearest neighbours are listed, so longer bonds may be left out. HSE06 often makes so wide a gap too narrow, by a few tenths of an eV or, in the widest, by over 2 eV, so levels may lie further from one edge or both than is given, and one just inside the true gap may be missed. The edges' error also passes into the formation energies of charged states, and of those with a shallow or localised carrier."]}, "run_times": {"this_property": ["Our DFT code, r²SCAN single point (60 atoms, 12 k-points): 19 s on 4 vCPUs (AMD EPYC 9R45).", "Our DFT code, HSE06 single point with band energies (60 atoms, 6 k-points, bands at 1 k-point): 3.1 min on 32 vCPUs (AMD EPYC).", "Our DFT code, r²SCAN single point with band energies (60 atoms, 24 k-points, bands at 4 k-points): 19 s on 16 vCPUs (AMD EPYC).", "Our DFT code, r²SCAN DFPT Γ-point phonons, permittivity and Born charges with their ground state (60 atoms, 12 k-points, further k-points of its own for the field's response): 4.7 min on 16 vCPUs (AMD EPYC).", "pydefect, finite-size charge corrections, 70 runs: 2 to 7 s each on 4 vCPUs, summing to 3.0 min.", "Its runs, timed or not, include those on the perfect crystal, and any on an element, but not those behind its hull of competing phases."]}}